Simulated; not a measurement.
{"formula": "Mg14MnFeO16", "space_group": "Pmmm", "property": "electronic permittivity and Born charges", "method": {"name": "HSE06 perturbation theory, with the ions held, on the structure from r²SCAN+U (U = 1.7 eV on Mn and 2.5 eV on Fe), in its magnetic order", "program": "dft", "known_error": "In our tests of HSE06 on 15 magnetic insulators, beside four in which it gave no value or didn't finish, the electronic permittivity was typically 6% from the measured one, and no crystal's mean error was much over 10%, except in two compounds of Eu, whose values were 20 and 51% too high."}, "notes": ["The indices and the reflectance, at normal incidence, hold well below the gap and above the vibrations, and the polarisability is by Clausius and Mossotti's relation. A single permittivity is a mean over directions, and the single index and the reflectance follow from the mean electronic permittivity. The principal indices are listed lowest first, and the birefringence is their spread.", "Tensors have x along a and y in the plane of a and b, and a Born tensor is that of the atom at its site's listed position, with a row for each direction of the field. An element's sites are numbered in the structure's order.", "The structure's stability wasn't tested in HSE06.", "The remaining notes are on the crystal's structure and ground state.", "In our tests on oxides, the gap in r²SCAN with a U missed measured ones by 0.5 eV on average, and was about as often too wide as too narrow.", "r²SCAN+U can choose the wrong magnetic order, or give one to a crystal that really has none."], "caution": "Some of these results are doubtful; see the notes after them.", "structure": {"cell": {"a": 4.243, "b": 8.442, "c": 8.485}, "sites": [["Mg", "1a", 0, 0, 0], ["Mg", "1e", 0, 0.5, 0], ["Mg", "2o", 0.5, 0.2507, 0], ["Mg", "2p", 0.5, 0.2521, 0.5], ["Mg", "2s", 0.5, 0, 0.2476], ["Mg", "2t", 0.5, 0.5, 0.2501], ["Mg", "4u", 0, 0.2513, 0.2473], ["Mn", "1c", 0, 0, 0.5], ["Fe", "1g", 0, 0.5, 0.5], ["O", "1b", 0.5, 0, 0], ["O", "1d", 0.5, 0, 0.5], ["O", "1f", 0.5, 0.5, 0], ["O", "1h", 0.5, 0.5, 0.5], ["O", "2m", 0, 0.2497, 0], ["O", "2n", 0, 0.2558, 0.5], ["O", "2q", 0, 0, 0.2427], ["O", "2r", 0, 0.5, 0.2415], ["O", "4v", 0.5, 0.2496, 0.251]], "relaxed_in": "r²SCAN+U (U = 1.7 eV on Mn and 2.5 eV on Fe)", "starting_structure": "a calculated one from the Materials Project"}, "values": {"electronic_permittivity": 3.2, "refractive_index": 1.79, "principal_refractive_indices": [1.777, 1.793, 1.796], "birefringence": 0.02, "reflectance_below_the_gap": 0.08, "electronic_polarisability_Å3_per_formula_unit": 30.7, "electronic_permittivity_tensor": [[3.22, 0, 0], [0, 3.23, 0], [0, 0, 3.16]], "born_charges_e": [{"site": "Mg1", "mean": 2.03, "tensor": [[1.99, 0, 0], [0, 1.99, 0], [0, 0, 2.12]]}, {"site": "Mg2", "mean": 2.03, "tensor": [[1.99, 0, 0], [0, 1.98, 0], [0, 0, 2.12]]}, {"site": "Mg3", "mean": 2.03, "tensor": [[2.01, 0, 0], [0, 2.01, 0], [0, 0, 2.07]]}, {"site": "Mg4", "mean": 2.0, "tensor": [[2.04, 0, 0], [0, 2.04, 0], [0, 0, 1.92]]}, {"site": "Mg5", "mean": 2.01, "tensor": [[2.02, 0, 0], [0, 1.99, 0], [0, 0, 2.02]]}, {"site": "Mg6", "mean": 2.03, "tensor": [[2.05, 0, 0], [0, 1.98, 0], [0, 0, 2.05]]}, {"site": "Mg7", "mean": 2.02, "tensor": [[2.0, 0, 0], [0, 2.03, 0.02], [0, 0.01, 2.03]]}, {"site": "Mn", "mean": 2.28, "tensor": [[2.34, 0, 0], [0, 2.33, 0], [0, 0, 2.17]]}, {"site": "Fe", "mean": 2.12, "tensor": [[2.03, 0, 0], [0, 2.5, 0], [0, 0, 1.84]]}, {"site": "O1", "mean": -2.04, "tensor": [[-2.01, 0, 0], [0, -2.0, 0], [0, 0, -2.1]]}, {"site": "O2", "mean": -2.11, "tensor": [[-2.56, 0, 0], [0, -1.94, 0], [0, 0, -1.83]]}, {"site": "O3", "mean": -2.04, "tensor": [[-2.01, 0, 0], [0, -1.99, 0], [0, 0, -2.11]]}, {"site": "O4", "mean": -2.03, "tensor": [[-2.52, 0, 0], [0, -1.92, 0], [0, 0, -1.65]]}, {"site": "O5", "mean": -2.03, "tensor": [[-2.0, 0, 0], [0, -2.0, 0], [0, 0, -2.11]]}, {"site": "O6", "mean": -2.12, "tensor": [[-1.91, 0, 0], [0, -2.64, 0], [0, 0, -1.8]]}, {"site": "O7", "mean": -2.06, "tensor": [[-1.97, 0, 0], [0, -1.97, 0], [0, 0, -2.25]]}, {"site": "O8", "mean": -2.03, "tensor": [[-1.89, 0, 0], [0, -1.96, 0], [0, 0, -2.23]]}, {"site": "O9", "mean": -2.0, "tensor": [[-2.0, 0, 0], [0, -2.0, -0.01], [0, 0, -2.0]]}]}, "ground_state": {"method": "r²SCAN+U", "program": "dft", "energy_above_hull_meV_per_atom": 13, "magnetic_order": "antiferromagnetic"}, "notes_on_the_results": {"notes": ["Those differ slightly, which adds to the error of any difference between the runs, and can by itself fail a check.", "The field's k-mesh was a little too coarse. So HSE06's response is corrected by half of the change that PBEsol+U shows from that mesh to a converged one, since HSE06's electronic permittivity changed by about that share in our tests. Uncorrected, the mean electronic permittivity is 3.18.", "The remaining notes are on the crystal's structure and ground state.", "The lowest calculated mixture of competing phases rests on the fitted energy of Fe, with which that metal's compounds are usually off by 0.1 eV for each of its atoms, and seldom by over 0.3. Alloys and other metal-rich compounds of Fe are left out in r²SCAN+U, and one of them might lower the mixture."]}, "run_times": {"this_property": ["HSE06 single point (64 atoms, 4 k-points, spin-polarised): 11 min on 16 vCPUs (Intel Xeon).", "HSE06 DFPT permittivity and Born charges with their ground state (64 atoms, 4 k-points, spin-polarised): 40 min on 32 vCPUs (Intel Xeon).", "PBEsol+U single point, 3 runs (64 atoms, spin-polarised): from 17 s (3×3×3 k-mesh) to 28 s (72 k-points) on 16 vCPUs (Intel Xeon), summing to 66 s.", "PBEsol+U search for the lowest filling of the orbitals (64 atoms, 4 k-points, spin-polarised, light settings): 96 s on 16 vCPUs (Intel Xeon).", "PBEsol+U single point with band energies, 2 runs (64 atoms, 72 k-points, spin-polarised): 51 s (bands at 8 k-points) and 2.0 min (bands at 43 k-points) on 16 vCPUs (Intel Xeon).", "PBEsol+U DFPT permittivity and Born charges with their ground state (64 atoms, 4 k-points, spin-polarised): 8.5 min on 16 vCPUs (Intel Xeon).", "PBEsol+U DFPT permittivity and Born charges with their ground state (64 atoms, 36 k-points, further k-points of its own for the field's response, spin-polarised): 10 min on 16 vCPUs (Intel Xeon).", "Together these used 31 vCPU-hours."]}}